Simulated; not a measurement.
{"series": "A molecule breaks one of a surface atom's bonds (the etchant: X₂; the proton's relay: none; the surface: Si(100)-(2×1), with one X on each dimer atom; the site: 1; the bond: to *SiX (a dimer bond); the atom's end groups: X; the atom's bonds to the solid: 3)", "what_changes": "the halogen X", "about": "These values are gathered from the members' own records, and the series may have further members that aren't given here. A pair of members is compared in the methods that have both. The methods disagree on it if two put it in opposite orders, each by more than any stated margin, and it's otherwise too close to tell if one is within that margin. Signs are counted likewise. A percentage is null where the mean size is within the margin. Agreement between methods doesn't show that they're right.", "quantities": [{"quantity": "the adsorption energy, in eV", "methods_and_checks": [{"for": ["F", "Cl", "I"], "about": "Plane-wave PAW DFT on slabs in the DFT code, with no zero-point terms. A learned potential proposed the structures, r²SCAN+rVV10 converged them, and any other method is a single point on those. Where 17 saddles from the same search were set against experiments, mostly for small molecules on silicon and metals, r²SCAN+rVV10's energy from the gas was off by 0.38 eV on average (70% of their mean size), and too low in 16. Against seven measured activation energies of eliminations from silanes, halodisilanes and germanes in the gas, r²SCAN+rVV10 with zero-point terms was off by 0.18 eV on average (8%), and missed our mark on the changes between like reactions (0.28 eV off, or about 100% of their mean size). On those molecules ωB97M-V (7%) and CCSD(T) (5%) met our marks. The highest step of one atom's removal didn't predict the measured activation energies of eight whole etches of Si and SiO₂, and missed our mark. Three of those, all by halogens or their atoms, had a stage for which no path to a stable product was found, and the other five were off by 0.8 eV on average (about 80%). RPBE has no dispersion term, so can put a state that dispersion binds, as it does a large adsorbed molecule, far too high. The methods' agreement is therefore also counted without it."}, {"for": ["Br"], "about": "Plane-wave PAW DFT on slabs in the DFT code, with no zero-point terms. A learned potential proposed the structures, r²SCAN+rVV10 converged them, and any other method is a single point on those. Where 17 saddles from the same search were set against experiments, mostly for small molecules on silicon and metals, r²SCAN+rVV10's energy from the gas was off by 0.38 eV on average (70% of their mean size), and too low in 16. Against seven measured activation energies of eliminations from silanes, halodisilanes and germanes in the gas, r²SCAN+rVV10 with zero-point terms was off by 0.18 eV on average (8%), and missed our mark on the changes between like reactions (0.28 eV off, or about 100% of their mean size). On those molecules ωB97M-V (7%) and CCSD(T) (5%) met our marks. The highest step of one atom's removal didn't predict the measured activation energies of eight whole etches of Si and SiO₂, and missed our mark. Three of those, all by halogens or their atoms, had a stage for which no path to a stable product was found, and the other five were off by 0.8 eV on average (about 80%). RPBE has no dispersion term, so can put a state that dispersion binds, as it does a large adsorbed molecule, far too high. The methods' agreement is therefore also counted without it. A value “on a cluster” is a hybrid's on the slab, corrected to the named method on a cluster that is cut from it, and so isn't independent of that hybrid's."}], "members": [{"member": "F", "note": "Its own record lists a doubt. A search for the etchant's first reaction there has a record of its own.", "r²SCAN+rVV10": -0.23, "HSE06-D3(BJ)": -0.03, "rev-vdW-DF2": -0.17, "RPBE": 0.18}, {"member": "Cl", "note": "Its own record lists a doubt. A search for the etchant's first reaction there has a record of its own.", "r²SCAN+rVV10": -0.18, "HSE06-D3(BJ)": -0.19, "rev-vdW-DF2": -0.16, "RPBE": 0.12, "ωB97M-V": -0.17}, {"member": "Br", "note": "Its own record lists a doubt. In its product one of the etchant's halogens bridges two atoms.", "r²SCAN+rVV10": -0.25, "HSE06-D3(BJ)": -0.28, "rev-vdW-DF2": -0.23, "RPBE": 0.12, "ωB97M-V on a cluster": -0.22}, {"member": "I", "note": "Its own record lists a doubt. Its layer is crowded, and the value includes that strain or its relief. In its product one of the surface's halogens bridges two atoms. In its product one of the surface's halogens bridges two atoms. In its product one of the etchant's halogens bridges two atoms.", "r²SCAN+rVV10": -0.37, "HSE06-D3(BJ)": -0.45, "rev-vdW-DF2": -0.36, "RPBE": -0.02}], "agreement": {"margin": 0.03, "all methods but RPBE and ωB97M-V on a cluster": {"on_each_member's_sign": {"agree": 3, "disagree": 0, "too_close_to_tell": 1}, "on_each_pair's_order": {"agree": 4, "disagree": 1, "too_close_to_tell": 1}}, "all methods": {"on_each_member's_sign": {"agree": 0, "disagree": 3, "too_close_to_tell": 1}, "on_each_pair's_order": {"agree": 3, "disagree": 1, "too_close_to_tell": 2}}, "HSE06-D3(BJ) against r²SCAN+rVV10": {"on_each_member's_sign": {"agree": 3, "disagree": 0, "too_close_to_tell": 1}, "on_each_pair's_order": {"agree": 4, "disagree": 1, "too_close_to_tell": 1}, "mean_difference": 0.02, "mean_absolute_difference_as_percent_of_the_mean_size": 31.1, "mean_absolute_difference_in_changes_between_members_as_percent_of_their_mean_size": 145.8}, "rev-vdW-DF2 against r²SCAN+rVV10": {"on_each_member's_sign": {"agree": 4, "disagree": 0}, "on_each_pair's_order": {"agree": 4, "disagree": 0, "too_close_to_tell": 2}, "mean_difference": 0.0275, "mean_absolute_difference_as_percent_of_the_mean_size": 10.7, "mean_absolute_difference_in_changes_between_members_as_percent_of_their_mean_size": 25.4}, "RPBE against r²SCAN+rVV10": {"on_each_member's_sign": {"agree": 0, "disagree": 3, "too_close_to_tell": 1}, "on_each_pair's_order": {"agree": 3, "disagree": 1, "too_close_to_tell": 2}, "mean_difference": 0.357, "mean_absolute_difference_as_percent_of_the_mean_size": 138.8, "mean_absolute_difference_in_changes_between_members_as_percent_of_their_mean_size": 59.3}}}, {"quantity": "the reaction energy, in eV", "methods_and_checks": [{"for": ["F", "Cl", "I"], "about": "Plane-wave PAW DFT on slabs in the DFT code, with no zero-point terms. A learned potential proposed the structures, r²SCAN+rVV10 converged them, and any other method is a single point on those. Where 17 saddles from the same search were set against experiments, mostly for small molecules on silicon and metals, r²SCAN+rVV10's energy from the gas was off by 0.38 eV on average (70% of their mean size), and too low in 16. Against seven measured activation energies of eliminations from silanes, halodisilanes and germanes in the gas, r²SCAN+rVV10 with zero-point terms was off by 0.18 eV on average (8%), and missed our mark on the changes between like reactions (0.28 eV off, or about 100% of their mean size). On those molecules ωB97M-V (7%) and CCSD(T) (5%) met our marks. The highest step of one atom's removal didn't predict the measured activation energies of eight whole etches of Si and SiO₂, and missed our mark. Three of those, all by halogens or their atoms, had a stage for which no path to a stable product was found, and the other five were off by 0.8 eV on average (about 80%). RPBE has no dispersion term, so can put a state that dispersion binds, as it does a large adsorbed molecule, far too high. The methods' agreement is therefore also counted without it."}, {"for": ["Br"], "about": "Plane-wave PAW DFT on slabs in the DFT code, with no zero-point terms. A learned potential proposed the structures, r²SCAN+rVV10 converged them, and any other method is a single point on those. Where 17 saddles from the same search were set against experiments, mostly for small molecules on silicon and metals, r²SCAN+rVV10's energy from the gas was off by 0.38 eV on average (70% of their mean size), and too low in 16. Against seven measured activation energies of eliminations from silanes, halodisilanes and germanes in the gas, r²SCAN+rVV10 with zero-point terms was off by 0.18 eV on average (8%), and missed our mark on the changes between like reactions (0.28 eV off, or about 100% of their mean size). On those molecules ωB97M-V (7%) and CCSD(T) (5%) met our marks. The highest step of one atom's removal didn't predict the measured activation energies of eight whole etches of Si and SiO₂, and missed our mark. Three of those, all by halogens or their atoms, had a stage for which no path to a stable product was found, and the other five were off by 0.8 eV on average (about 80%). RPBE has no dispersion term, so can put a state that dispersion binds, as it does a large adsorbed molecule, far too high. The methods' agreement is therefore also counted without it. A value “on a cluster” is a hybrid's on the slab, corrected to the named method on a cluster that is cut from it, and so isn't independent of that hybrid's."}], "members": [{"member": "F", "note": "Its own record lists a doubt. A search for the etchant's first reaction there has a record of its own.", "r²SCAN+rVV10": -8.54, "HSE06-D3(BJ)": -8.24, "rev-vdW-DF2": -8.01, "RPBE": -7.25, "ωB97M-V": -8.64}, {"member": "Cl", "note": "Its own record lists a doubt. A search for the etchant's first reaction there has a record of its own.", "r²SCAN+rVV10": -1.62, "HSE06-D3(BJ)": -1.54, "rev-vdW-DF2": -1.43, "RPBE": 0.04, "ωB97M-V": -1.82}, {"member": "Br", "note": "Its own record lists a doubt. In its product one of the etchant's halogens bridges two atoms.", "r²SCAN+rVV10": 0.07, "HSE06-D3(BJ)": -0.06, "rev-vdW-DF2": 0.16, "RPBE": 1.81, "ωB97M-V on a cluster": -0.06}, {"member": "I", "note": "Other bonds changed too, so its value isn't this step's. Its layer is crowded, and the value includes that strain or its relief. In its product one of the surface's halogens bridges two atoms. In its product one of the surface's halogens bridges two atoms. In its product one of the etchant's halogens bridges two atoms."}], "agreement": {"margin": 0.03, "all methods but RPBE and ωB97M-V on a cluster": {"on_each_member's_sign": {"agree": 2, "disagree": 1}, "on_each_pair's_order": {"agree": 3, "disagree": 0}}, "all methods": {"on_each_member's_sign": {"agree": 1, "disagree": 2}, "on_each_pair's_order": {"agree": 3, "disagree": 0}}, "HSE06-D3(BJ) against r²SCAN+rVV10": {"on_each_member's_sign": {"agree": 2, "disagree": 1}, "on_each_pair's_order": {"agree": 3, "disagree": 0}, "mean_difference": 0.0833, "mean_absolute_difference_as_percent_of_the_mean_size": 5.0, "mean_absolute_difference_in_changes_between_members_as_percent_of_their_mean_size": 5.0}, "rev-vdW-DF2 against r²SCAN+rVV10": {"on_each_member's_sign": {"agree": 3, "disagree": 0}, "on_each_pair's_order": {"agree": 3, "disagree": 0}, "mean_difference": 0.27, "mean_absolute_difference_as_percent_of_the_mean_size": 7.9, "mean_absolute_difference_in_changes_between_members_as_percent_of_their_mean_size": 5.1}, "ωB97M-V against r²SCAN+rVV10": {"on_each_member's_sign": {"agree": 2, "disagree": 0}, "on_each_pair's_order": {"agree": 1, "disagree": 0}, "mean_difference": -0.15, "mean_absolute_difference_as_percent_of_the_mean_size": 3.0, "mean_absolute_difference_in_changes_between_members_as_percent_of_their_mean_size": 1.4}, "RPBE against r²SCAN+rVV10": {"on_each_member's_sign": {"agree": 2, "disagree": 1}, "on_each_pair's_order": {"agree": 3, "disagree": 0}, "mean_difference": 1.56, "mean_absolute_difference_as_percent_of_the_mean_size": 45.8, "mean_absolute_difference_in_changes_between_members_as_percent_of_their_mean_size": 5.2}}}]}